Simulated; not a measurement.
{"material": "amorphous SiO₂/largely crystalline HfO₂ with an oxide layer of 50% Gd and 50% Zr", "family": "dipole layers between amorphous silica and largely crystalline hafnia", "design": {"dopant": "Gd", "codopant": "Zr", "share": 50}, "added_cations_1e14_per_cm2": {"Gd": 3.63, "Zr": 3.63}, "method": "Learned potentials made this structure. NEP89 quenched the two films, and PET-MAD relaxed them, and then, with every mass set to 25 u, melted the middle of the stack at 5000 K, held it at 3200 K for 4.5 ps, cooled it to 1400 K in 9 ps and then to 100 K, and relaxed it. r²SCAN in VASP at 420 eV (PAW, Γ point, dipole correction) then relaxed it for up to 12 steps, towards 0.12 eV/Å. Atoms tagged 0 stayed where the potentials put them, and those tagged 2 moved as one body. A threshold shift is the vacuum step of a blank, which is the same stack with a layer of HfO₂, less this stack's. The learned potential is poor for open 4f shells, so it melted Y in place of Gd, and only the DFT relaxation tells the two apart. There Gd is trivalent, with its 4f electrons held in the core, so their levels are left out of the gap. Our DFT code has no PAW file of Eu, Gd or Yb with 4f in the core, so VASP calculated these cells. The undoped ones are our DFT code's.", "check_against_measurements": "This method missed its check: for six elements, differences between mean shifts were 0.32 V off, where 0.25 was allowed and predicting no change gives 0.44. That supports a large change's direction, and not its size. The other quantities are unchecked. Measured with Gd alone, in other stacks: about −0.35 V from a cap of unknown dose, though +0.11 V without the gate's silicon overlayer (Caraveo-Frescas et al., Applied Physics Letters, 2012). No measured shift was compared for Zr.", "limits": "There is no silicon channel, gate metal or fixed charge, and the layer was put at the interface by hand. The potentials have no explicit long-range electrostatics. PET-MAD's energies favour large dipoles more than r²SCAN's do, so it probably exaggerates differences between layers. The slab's free faces can set its gap. The melt's height is fixed by an assumed volume for each oxide, which the added thickness mostly repeats.", "note": "This is one small glass. Its step scatters from glass to glass by 0.6 to 1.2 V, depending on the layer, so only the mean of many is a prediction. A state's shares are of its weight inside VASP's PAW spheres, and another division would give other shares.", "zero_of_the_shifts": "The blank only adds HfO₂ to HfO₂, which should shift nothing, yet its vacuum step lies 0.26 ± 0.05 V from that of the stack with no layer, for an unknown cause. So the zero of these shifts is unsure by about that much, and those from the blank were mostly more negative than the measured ones. This layer's mean shift is negative from the blank and positive from the stack with no layer, so the calculation doesn't show which way it moves a threshold.", "threshold_shift_of_all_cells_V": {"mean": -0.202, "standard_error": 0.063, "cells": 128, "mean_from_the_stack_with_no_layer": 0.063}, "r2SCAN": {"vacuum_step_hafnia_less_silica_eV": -1.775, "slab_gap_eV": 3.957, "highest_filled_state_shares": {"O": 0.87, "Si": 0.0, "Hf": 0.09, "Gd": 0.04, "Zr": 0.0}, "lowest_empty_state_shares": {"O": 0.12, "Si": 0.0, "Hf": 0.87, "Gd": 0.01, "Zr": 0.0}, "threshold_shift_V": 0.436, "largest_force_left_eV_per_angstrom": 0.108, "dopants": {"Gd": {"effective_coordination_number": 5.0, "oxygen_bond_angstrom": 2.294, "share_of_its_oxygens_on_Si": 0.5, "share_of_its_oxygens_on_Hf": 0.55}, "Zr": {"effective_coordination_number": 4.92, "oxygen_bond_angstrom": 2.062, "share_of_its_oxygens_on_Si": 0.37, "share_of_its_oxygens_on_Hf": 0.47}}, "Si_O_Si_bridges": 41, "oxygens_on_one_Si": 14, "O_O_bonds": 0}, "structure_from_the_learned_potentials": {"cell_angstrom": [10.5, 10.5, 30.0], "elements": "O Si O O O O Si O O O Si O O O Si O O Si O Si O Si O O O Si O Si Si O Si Si O O O O Si O O O O O Si O O O O O Si Si Si Si O O O O O O O O Si O O Si Si Si O O Si O Si O Hf O O O Hf Hf Hf O O O Hf Hf O O O Hf Hf O O Hf O O O O Hf O O Hf Hf Hf O O O O O O Hf O Hf O O O O O Hf O Hf Hf O Hf O Hf O O O O O O Hf O Hf O O O O O Hf Hf O O O O O Gd O Zr O O Gd O O O O O Gd O O O Gd Zr Zr O O Zr", "tags": "1010111101100101101110101000101111011100001000010010101001000001011011002222222111221221121211111221122211222111212121212121212122112212121112111111111111111111111111", "positions_angstrom": [[10.287, 3.551, 14.175], [9.276, 6.598, 9.097], [1.688, 10.198, 10.824], [2.996, 5.014, 5.38], [7.99, 3.234, 13.073], [8.714, 8.387, 12.632], [0.413, 4.401, 18.006], [3.183, 0.911, 13.603], [1.563, 6.036, 7.111], [3.116, 6.725, 11.207], [0.347, 0.432, 11.322], [9.256, 2.443, 7.664], [2.486, 1.594, 9.104], [4.564, 0.606, 19.029], [8.118, 1.306, 7.554], [9.527, 0.205, 10.413], [5.648, 7.646, 11.265], [5.619, 5.34, 8.651], [4.072, 1.004, 11.171], [2.966, 0.419, 10.118], [1.85, 4.48, 18.768], [3.418, 9.474, 7.634], [2.283, 5.574, 13.376], [8.483, 7.932, 8.579], [5.556, 1.971, 13.29], [4.455, 5.193, 6.083], [5.246, 6.572, 5.72], [1.819, 4.564, 6.447], [7.118, 2.102, 13.906], [4.248, 5.209, 7.741], [4.11, 1.799, 12.579], [10.47, 3.194, 10.466], [5.447, 9.18, 13.792], [8.869, 6.507, 10.669], [0.328, 7.123, 9.043], [8.965, 5.764, 13.193], [2.098, 6.962, 12.477], [10.272, 4.294, 11.634], [0.644, 3.569, 8.952], [4.739, 2.2, 7.797], [10.146, 8.079, 6.669], [4.772, 8.794, 7.058], [9.427, 6.96, 12.159], [6.522, 4.073, 8.132], [7.016, 1.912, 6.52], [3.622, 9.763, 9.237], [6.17, 6.789, 8.179], [7.178, 0.734, 11.454], [5.922, 2.996, 7.041], [5.887, 7.631, 6.805], [8.182, 1.228, 10.352], [8.675, 8.676, 7.153], [0.805, 2.026, 11.26], [8.685, 10.321, 7.202], [8.937, 2.675, 10.335], [0.257, 4.085, 6.344], [2.465, 3.141, 6.969], [0.54, 7.13, 12.065], [2.119, 8.528, 7.487], [7.323, 1.287, 8.968], [10.026, 3.853, 7.798], [3.101, 0.407, 6.901], [5.366, 3.873, 5.781], [4.725, 6.367, 11.333], [0.922, 7.451, 7.55], [9.353, 4.182, 13.033], [4.827, 5.475, 12.725], [9.201, 5.213, 8.198], [3.615, 4.632, 13.388], [5.224, 5.297, 10.192], [3.167, 1.871, 7.649], [7.318, 8.254, 6.315], [9.705, 2.417, 23.09], [8.35, 9.421, 24.551], [3.1, 5.917, 24.561], [8.35, 5.916, 24.552], [9.718, 5.916, 23.084], [7.048, 4.164, 24.19], [9.718, 9.418, 23.082], [1.481, 7.22, 19.482], [3.775, 5.818, 20.882], [4.262, 9.415, 21.064], [1.803, 7.666, 24.191], [7.055, 7.667, 24.182], [0.722, 8.361, 17.277], [8.292, 0.681, 22.6], [5.9, 2.419, 24.619], [2.874, 3.929, 20.486], [8.132, 7.736, 20.468], [3.042, 4.159, 22.61], [9.019, 8.073, 18.64], [1.795, 0.669, 24.198], [2.352, 2.008, 16.088], [9.082, 5.957, 20.972], [9.637, 2.513, 20.945], [8.568, 9.211, 16.189], [7.784, 9.962, 17.862], [0.648, 2.417, 24.62], [5.571, 4.165, 22.806], [5.796, 2.249, 19.185], [4.242, 9.676, 17.588], [4.466, 5.917, 23.088], [0.322, 4.164, 22.808], [5.91, 5.922, 24.61], [4.73, 3.044, 17.678], [1.904, 2.207, 20.362], [3.054, 7.669, 22.606], [5.57, 0.671, 22.806], [4.453, 2.418, 23.097], [2.11, 10.453, 18.384], [2.995, 0.524, 20.415], [0.424, 5.652, 16.95], [5.911, 9.416, 24.612], [7.352, 9.776, 19.857], [5.58, 7.669, 22.794], [7.8, 6.0, 16.825], [7.048, 0.67, 24.189], [4.417, 2.656, 20.775], [4.465, 9.419, 23.09], [4.468, 2.444, 15.898], [3.091, 2.42, 24.579], [3.115, 7.752, 20.54], [8.292, 4.158, 22.602], [8.373, 4.055, 20.443], [0.658, 5.921, 24.615], [1.764, 9.46, 20.693], [3.099, 9.42, 24.562], [3.902, 8.021, 18.72], [0.322, 0.671, 22.807], [3.04, 0.681, 22.611], [6.148, 6.74, 17.814], [3.899, 4.044, 14.847], [1.797, 4.164, 24.197], [8.342, 2.419, 24.57], [6.124, 8.799, 17.447], [0.332, 7.668, 22.797], [7.265, 1.396, 17.933], [8.305, 7.669, 22.597], [8.652, 0.737, 20.512], [0.472, 8.985, 19.188], [9.604, 9.361, 20.961], [0.658, 9.414, 24.613], [6.575, 6.831, 19.744], [3.306, 8.554, 16.17], [3.315, 3.236, 12.5], [6.705, 9.239, 12.114], [6.954, 4.044, 18.906], [3.715, 9.481, 14.406], [7.893, 0.67, 14.078], [10.193, 7.903, 14.781], [1.19, 1.97, 14.07], [9.751, 0.28, 18.65], [7.203, 2.186, 20.637], [0.14, 0.211, 12.914], [2.586, 8.25, 13.317], [9.52, 4.467, 18.836], [8.014, 3.726, 17.034], [0.161, 0.52, 15.5], [4.569, 0.404, 15.993], [6.704, 2.743, 15.396], [2.522, 6.764, 17.398], [9.416, 9.699, 14.346], [9.644, 7.343, 16.56], [0.012, 2.988, 17.241], [4.547, 5.926, 17.236], [0.919, 1.163, 17.201]]}, "structure_after_r2SCAN": {"cell_angstrom": [10.5, 10.5, 30.0], "elements": "O Si O O O O Si O O O Si O O O Si O O Si O Si O Si O O O Si O Si Si O Si Si O O O O Si O O O O O Si O O O O O Si Si Si Si O O O O O O O O Si O O Si Si Si O O Si O Si O Hf O O O Hf Hf Hf O O O Hf Hf O O O Hf Hf O O Hf O O O O Hf O O Hf Hf Hf O O O O O O Hf O Hf O O O O O Hf O Hf Hf O Hf O Hf O O O O O O Hf O Hf O O O O O Hf Hf O O O O O Gd O Zr O O Gd O O O O O Gd O O O Gd Zr Zr O O Zr", "tags": "1010111101100101101110101000101111011100001000010010101001000001011011002222222111221221121211111221122211222111212121212121212122112212121112111111111111111111111111", "positions_angstrom": [[10.265, 3.582, 14.222], [9.276, 6.598, 9.097], [1.678, 10.198, 10.819], [2.996, 5.014, 5.38], [8.014, 3.218, 13.042], [8.77, 8.386, 12.656], [0.54, 4.381, 18.021], [3.24, 0.881, 13.609], [1.563, 6.036, 7.111], [3.128, 6.703, 11.228], [0.345, 0.441, 11.334], [9.256, 2.443, 7.664], [2.486, 1.594, 9.104], [4.72, 0.61, 19.054], [8.118, 1.306, 7.554], [9.512, 0.22, 10.434], [5.651, 7.64, 11.281], [5.619, 5.34, 8.651], [4.072, 0.993, 11.167], [2.96, 0.416, 10.118], [1.967, 4.478, 18.806], [3.418, 9.474, 7.634], [2.31, 5.546, 13.397], [8.483, 7.932, 8.579], [5.586, 1.957, 13.29], [4.455, 5.193, 6.083], [5.246, 6.572, 5.72], [1.819, 4.564, 6.447], [7.16, 2.08, 13.88], [4.248, 5.209, 7.741], [4.142, 1.778, 12.577], [10.482, 3.208, 10.47], [5.503, 9.157, 13.81], [8.887, 6.518, 10.675], [0.328, 7.123, 9.043], [8.959, 5.764, 13.187], [2.121, 6.94, 12.507], [10.295, 4.292, 11.654], [0.644, 3.569, 8.952], [4.739, 2.2, 7.797], [10.146, 8.079, 6.669], [4.772, 8.794, 7.058], [9.453, 6.955, 12.168], [6.522, 4.073, 8.132], [7.016, 1.912, 6.52], [3.622, 9.763, 9.237], [6.17, 6.789, 8.179], [7.172, 0.809, 11.476], [5.922, 2.996, 7.041], [5.887, 7.631, 6.805], [8.179, 1.26, 10.358], [8.675, 8.676, 7.153], [0.807, 2.03, 11.258], [8.685, 10.321, 7.202], [8.946, 2.697, 10.33], [0.257, 4.085, 6.344], [2.465, 3.141, 6.969], [0.567, 7.108, 12.09], [2.119, 8.528, 7.487], [7.323, 1.287, 8.968], [10.026, 3.853, 7.798], [3.101, 0.407, 6.901], [5.366, 3.873, 5.781], [4.738, 6.352, 11.344], [0.922, 7.451, 7.55], [9.359, 4.187, 13.041], [4.849, 5.453, 12.73], [9.201, 5.213, 8.198], [3.642, 4.605, 13.393], [5.226, 5.292, 10.191], [3.167, 1.871, 7.649], [7.318, 8.254, 6.315], [9.863, 2.429, 23.091], [8.508, 9.433, 24.552], [3.257, 5.929, 24.562], [8.507, 5.928, 24.553], [9.875, 5.928, 23.084], [7.206, 4.176, 24.19], [9.875, 9.43, 23.083], [1.657, 7.238, 19.504], [3.943, 5.84, 20.899], [4.415, 9.431, 21.072], [1.961, 7.678, 24.191], [7.212, 7.679, 24.183], [0.85, 8.388, 17.301], [8.449, 0.693, 22.601], [6.058, 2.431, 24.619], [3.044, 3.953, 20.501], [8.299, 7.739, 20.483], [3.199, 4.171, 22.61], [9.191, 8.078, 18.683], [1.953, 0.681, 24.198], [2.472, 1.972, 16.102], [9.232, 5.959, 20.981], [9.793, 2.522, 20.966], [8.692, 9.226, 16.235], [7.918, 9.994, 17.894], [0.805, 2.429, 24.621], [5.728, 4.177, 22.806], [5.946, 2.249, 19.193], [4.366, 9.711, 17.597], [4.623, 5.929, 23.089], [0.479, 4.176, 22.808], [6.067, 5.934, 24.611], [4.917, 3.025, 17.654], [2.102, 2.227, 20.426], [3.212, 7.681, 22.607], [5.727, 0.683, 22.807], [4.611, 2.43, 23.098], [2.282, 10.462, 18.4], [3.152, 0.529, 20.43], [0.522, 5.646, 16.982], [6.068, 9.428, 24.613], [7.534, 9.799, 19.878], [5.738, 7.681, 22.795], [7.892, 6.095, 16.886], [7.206, 0.682, 24.19], [4.606, 2.705, 20.774], [4.622, 9.431, 23.091], [4.577, 2.426, 15.889], [3.249, 2.432, 24.579], [3.297, 7.767, 20.537], [8.45, 4.17, 22.602], [8.516, 4.056, 20.454], [0.816, 5.933, 24.615], [1.931, 9.473, 20.693], [3.257, 9.432, 24.563], [4.102, 8.012, 18.719], [0.479, 0.683, 22.808], [3.198, 0.693, 22.612], [6.228, 6.826, 17.849], [3.934, 4.007, 14.848], [1.954, 4.176, 24.198], [8.5, 2.431, 24.57], [6.258, 8.869, 17.469], [0.49, 7.68, 22.798], [7.404, 1.407, 17.916], [8.463, 7.681, 22.597], [8.838, 0.744, 20.535], [0.625, 8.977, 19.208], [9.773, 9.36, 20.982], [0.815, 9.426, 24.614], [6.742, 6.872, 19.758], [3.43, 8.564, 16.203], [3.335, 3.212, 12.505], [6.76, 9.242, 12.106], [7.074, 4.052, 18.958], [3.771, 9.469, 14.423], [7.935, 0.651, 14.076], [10.266, 7.897, 14.8], [1.244, 2.017, 14.091], [9.91, 0.283, 18.676], [7.387, 2.161, 20.602], [0.168, 0.23, 12.928], [2.628, 8.219, 13.357], [9.642, 4.434, 18.85], [8.062, 3.789, 17.026], [0.256, 0.514, 15.506], [4.67, 0.403, 16.003], [6.752, 2.73, 15.37], [2.663, 6.75, 17.385], [9.49, 9.696, 14.375], [9.749, 7.352, 16.6], [0.171, 2.969, 17.25], [4.703, 5.912, 17.233], [1.04, 1.131, 17.215]]}, "run_times": ["melt and quench of 2 cells with the learned potential PET-MAD, 64 runs (166 atoms): 2,068 to 4,930 s each on 4 vCPUs (AMD EPYC, Intel Xeon).", "r²SCAN relaxation in VASP, 128 runs (166 atoms): 1,004 to 11,550 s each on 16 vCPUs (AMD EPYC, Intel Xeon).", "HSE06 single point in VASP, 4 runs (166 atoms): 1,607 to 2,056 s each on 16 vCPUs (AMD EPYC, Intel Xeon)."]}